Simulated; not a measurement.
{"formula": "Rh2VIn", "space_group": "I4/mmm", "property": "Bader charges", "method": {"name": "r²SCAN, with Bader's analysis of the density", "program": "our DFT code", "known_error": "In our tests on over 100 crystals, our DFT code's and VASP's mean charges of an element differed by 0.01 e in the median, and by about 0.3 e at most, in perchlorates, where our DFT code's match a calculation with all the electrons."}, "notes": ["A Bader charge is not an oxidation state: in a salt it's usually smaller, and in an alloy it also counts how the atoms share the space.", "Our own script averages the atoms' charges, and gives any maximum of the density on a bond between two like atoms of a non-metal or metalloid to those atoms.", "Electrons between the atoms, as in an electride, count as an atom's unless the density has a maximum there.", "The remaining notes are on the crystal's structure and ground state.", "A non-collinear magnetic order, of which none was calculated, may be lower.", "r²SCAN can give a metal moments that are too large, or that the real one lacks, and can choose the wrong order."], "structure": {"cell": {"a": 4.135, "c": 7.064}, "sites": [["Rh", "4d", 0, 0.5, 0.25], ["V", "2a", 0, 0, 0], ["In", "2b", 0, 0, 0.5]], "relaxed_in": "r²SCAN", "starting_structure": "a calculated one from the Alexandria database"}, "values": {"mean_charges_e": {"Rh": -0.85, "V": 1.19, "In": 0.52}, "mean_basin_volumes_Å3": {"Rh": 17.8, "V": 10.2, "In": 14.5}}, "ground_state": {"method": "r²SCAN", "program": "our DFT code", "energy_above_hull_meV_per_atom": 54, "magnetic_order": "antiferromagnetic"}, "run_times": {"this_property": ["Our DFT code, r²SCAN single point with Bader charges (16 atoms, 864 k-points, spin-polarised): 61 s on 16 vCPUs (AMD EPYC)."]}}